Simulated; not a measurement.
{"formula": "MnAsO4", "space_group": "Cmmm", "property": "refractive index and optical absorption", "method": {"name": "r²SCAN+U by independent particles, moved to HSE06's gap, without excitons, local fields, phonons or spin–orbit coupling", "program": "dft", "known_error": "We have no test on magnets, and in our tests on 54 other crystals with direct gaps over 1.2 eV, it missed the refractive index measured below the gap by 3% on average."}, "notes": ["In a magnet one shift for all transitions is crude, and those within an ion's own shell, which colour many such crystals, are missing. Its magnetic order, with its orbitals, has less symmetry than the given structure, and so adds to any difference between polarisations. Domains, or warmth, would average that part out.", "The onsets share the error of HSE06's gap. In our tests on 44 magnetic insulators of 3d metals, HSE06 missed the measured gap, mostly an edge of absorption, by 0.7 eV on average, and was usually too wide.", "The remaining notes are on the crystal's structure and ground state.", "In our tests on oxides, the gap in r²SCAN with a U missed measured ones by 0.5 eV on average, and was about as often too wide as too narrow.", "r²SCAN+U can choose the wrong magnetic order, or give one to a crystal that really has none."], "caution": "Some of these results are doubtful; see the notes after them.", "structure": {"cell": {"a": 6.214, "b": 6.95, "c": 2.809}, "sites": [["Mn", "2a", 0, 0, 0], ["As", "2c", 0.5, 0, 0.5], ["O", "4h", 0.204, 0, 0.5], ["O", "4i", 0, 0.327, 0]], "relaxed_in": "r²SCAN+U (U = 1.7 eV on Mn)", "starting_structure": "a calculated one from the Open Quantum Materials Database"}, "values": {"refractive_index_at_long_wavelengths": 2.09, "electronic_permittivity": 4.38, "refractive_index_at_589_nm": 2.15, "refractive_index_at_589_nm_by_polarisation": {"along a": 2.18, "along b": 1.99, "along c": 2.28}, "birefringence_at_long_wavelengths": 0.284, "birefringence_at_589_nm": 0.298, "abbe_number": 23, "onset_of_direct_absorption_at_1_per_μm_eV": 3.61, "onset_above_band_gap_eV": 0.01, "onset_of_direct_absorption_at_10_per_μm_eV": 4.6, "direct_absorption_at_589_nm_per_μm": 0, "efficiency_of_an_ideal_solar_cell_0.5_μm_thick_by_direct_absorption_percent": 0.8}, "ground_state": {"method": "r²SCAN+U", "program": "dft", "energy_above_hull_meV_per_atom": 23, "magnetic_order": "antiferromagnetic"}, "notes_on_the_results": {"notes": ["Every transition is moved up by 1.20 eV, which makes the least direct gap 3.61 eV, as in HSE06. That is also its band gap, to within 0.02 eV.", "The transition across r²SCAN+U's least direct gap is forbidden or nearly so: its Kane energy 2|p|²/m is under 0.01 eV. The first transition at that point whose mean Kane energy is 1 eV or more lies 2.83 eV higher.", "The polarisations' onsets lie close together: their spread, from where one reaches 1 per μm to where all do, is 0.07 eV.", "Up to 11 eV, the mean ε₂, smoothed by 0.1 eV, has 5 peaks, of which the lowest in energy and the most prominent are 0.72 at 3.7 eV, 4.1 at 5.0 eV, 5.1 at 6.0 eV and 4.2 at 7.2 eV.", "The order of its spins splits polarisations that the given structure makes alike, so the spread of the onsets is unsure, and the birefringence may owe something to that order.", "The remaining notes are on the crystal's structure and ground state.", "The crystal lies 23 meV per atom above another structure of this formula, a measured one (COD 4344916) in space group P2_1/c."]}, "run_times": {"this_property": ["HSE06 single point with band energies (12 atoms, 60 k-points, bands at 7 k-points, spin-polarised): 21 s on 16 vCPUs (AMD EPYC).", "r²SCAN+U single point with independent-particle optics (12 atoms, 320 k-points, 80-point k-mesh for the optics, 94 bands, k·p interpolation between the k-points, spin-polarised): 31 s on 16 vCPUs (AMD EPYC).", "r²SCAN+U single point with independent-particle optics (12 atoms, 320 k-points, 1 k-point for the optics, 27 empty bands, spin-polarised): 19 s on 16 vCPUs (AMD EPYC).", "Together these used 19 vCPU-minutes."]}}